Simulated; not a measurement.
{"conductor": "Ti (hcp)", "space_group": "P6_3/mmc (194)", "shape": "a free-standing (10-10) film with both faces ending in Ti that, as cut, lies 0.85 Å above the next layer", "atoms_in_the_bare_cut's_repeat": "Ti6", "nominal_thickness_nm_at_r²SCAN's_lattice": 0.76, "series": ["The (10-10) films of Ti (hcp) with both faces ending in Ti that, as cut, lies 0.85 Å above the next layer", "Conductors' bare films of about 0.7 nm in thickness"], "about": "The ballistic conductance counts the channels that are open along the current, with the atoms at rest. It's the most that this perfect periodic structure could pass, with ideal contacts, and isn't a resistivity: a real line conducts far less once it's longer than a mean free path, and roughness can scatter its surface's states most.", "method": "Plane-wave PAW DFT in VASP, in r²SCAN, PBEsol and RPBE, at 450 eV, with the datasets Ti_pv, about 15 Å of vacuum and no dipole correction. The structure is r²SCAN's, and in PBEsol and RPBE it's scaled evenly to that method's own bulk volume, without being relaxed again. The self-consistent run, which gives the work function, has a Gaussian smearing of 0.06 eV, and k-points that span 60 Å or more. In its fixed potential we took the bands and their slopes at 1272 k-points in r²SCAN, on a mesh that is 3 times as fine near the Fermi level. Our own script then continued each level linearly across its cell of that mesh, found the chemical potential at 300 K, and averaged the number of open channels over the electrons' energies. The bulk's values are calculated likewise, along the same direction. The nominal thickness is that of a layer that holds the conductor's atoms at the bulk's mean volume for an atom. The excess energy is at 0 K, over as much of the bulk crystal as its atoms make. 1 fΩ m² is 10⁻¹⁵ Ω m², and one quantum is 77.5 µS.", "structure_found_by": "It's a flat cut through the crystal. It keeps r²SCAN's bulk lattice along its plane, in the shortest repeat. PBEsol relaxed all its atoms, both as cut and from a shaken start with no symmetry. The shaken one ended no lower, to within 4 meV, so r²SCAN then relaxed the other. Longer repeats and other packings weren't searched, so it needn't be the lowest form, and a real film might reconstruct or break up. r²SCAN's relaxation has 0.1 eV of smearing, and k-points that span 40 Å or more. With those it also tried a start with parallel moments and one with mixed signs. The cell is 0.164 eV lower with moments, so it was relaxed again with them, and the other methods start from those. Each method's final run also started from larger moments, whose state is taken, with no further relaxation, if it's over 3 meV lower. Another magnetic order may be lower still.", "tests": "Our sums gave free electrons' exact conductance within 1% in one, two and three dimensions, but they can miscount at a node or a small gap, usually upwards, unless the mesh there is very fine. Several metals' bulk conductances are within about 1% of those that a second code, our DFT code, gave by another method, and CoSi's and CuAl2's within 3%. A finer mesh moved most tested bulks' by at most about 1%. In seven films, of Cu, Ru, Mo, NiAl, MoP, CoSi and NbAs, a cutoff of 600 eV, 5 Å more vacuum, denser k-points or a finer mesh for the bands moved r²SCAN's conductance by at most 1.1%, its excess energy by 0.4% and its work function by 0.03 eV (0.7%). ", "lab_check": "The conductance hasn't been checked against measurements. The work functions missed our check, on 24 clean faces of ten elements, in films of 1.5 nm or more, against Derry, Kern and Worth's recommended values (as arXiv:1902.07811 quotes them). On average r²SCAN's were 0.28 eV (5.9%) off, PBEsol's 0.20 eV (4.2%) and RPBE's 0.41 eV (8.7%), mostly too low, where our mark was 5%. Their changes between faces were 38 to 43% off, against a mark of 35%, though about 89% had the right sign.", "doubts": ["Some of these results are doubtful; see the notes after them."], "results": {"r²SCAN": {"ballistic_conductance_along": {"[1-210]": {"in_quanta_of_2e2_over_h_per_nm_of_width": 5.2, "per_area_of_the_cross_section_per_fOhm_m2": 0.529, "the_bulk's_per_fOhm_m2": 0.612, "over_the_bulk's": 0.864, "quanta_with_the_chemical_potential_shifted_by_eV": {"-0.2": 6.47, "-0.1": 5.57, "+0.1": 5.34, "+0.2": 7.08}, "percent_in_the_up_spin": 68, "conductivity_over_the_bulk's_if_all_states_had_one_lifetime": 0.738}, "[0001]": {"in_quanta_of_2e2_over_h_per_nm_of_width": 4.79, "per_area_of_the_cross_section_per_fOhm_m2": 0.486, "the_bulk's_per_fOhm_m2": 0.686, "over_the_bulk's": 0.709, "quanta_with_the_chemical_potential_shifted_by_eV": {"-0.2": 4.45, "-0.1": 4.22, "+0.1": 5.68, "+0.2": 7.1}, "percent_in_the_up_spin": 51, "conductivity_over_the_bulk's_if_all_states_had_one_lifetime": 0.496}}, "density_of_states_at_the_chemical_potential_per_eV_and_atom_of_the_conductor": 0.98, "the_bulk's_density_of_states": 0.801, "work_function_eV": 4.14, "excess_energy_eV_per_atom": 0.602, "excess_energy_per_nominal_surface_J_m2": 2.12, "moments_in_the_atoms'_spheres_muB": {"least": -0.04, "most": 1.17, "sum": 2.24}}, "PBEsol": {"lengths_scaled_by": 0.9885, "ballistic_conductance_along": {"[1-210]": {"in_quanta_of_2e2_over_h_per_nm_of_width": 10.3, "per_area_of_the_cross_section_per_fOhm_m2": 1.06, "the_bulk's_per_fOhm_m2": 0.653, "over_the_bulk's": 1.63, "quanta_with_the_chemical_potential_shifted_by_eV": {"-0.2": 6.23, "-0.1": 8.29, "+0.1": 11.5, "+0.2": 12.1}, "percent_in_the_up_spin": 54, "conductivity_over_the_bulk's_if_all_states_had_one_lifetime": 1.23}, "[0001]": {"in_quanta_of_2e2_over_h_per_nm_of_width": 7.32, "per_area_of_the_cross_section_per_fOhm_m2": 0.752, "the_bulk's_per_fOhm_m2": 0.739, "over_the_bulk's": 1.02, "quanta_with_the_chemical_potential_shifted_by_eV": {"-0.2": 3.12, "-0.1": 4.91, "+0.1": 8.83, "+0.2": 9.88}, "percent_in_the_up_spin": 56, "conductivity_over_the_bulk's_if_all_states_had_one_lifetime": 0.685}}, "density_of_states_at_the_chemical_potential_per_eV_and_atom_of_the_conductor": 1.78, "the_bulk's_density_of_states": 0.924, "work_function_eV": 3.91, "excess_energy_eV_per_atom": 0.61, "excess_energy_per_nominal_surface_J_m2": 2.2, "moments_in_the_atoms'_spheres_muB": {"least": 0.01, "most": 0.13, "sum": 0.38}}, "RPBE": {"lengths_scaled_by": 1.0106, "ballistic_conductance_along": {"[1-210]": {"in_quanta_of_2e2_over_h_per_nm_of_width": 8.49, "per_area_of_the_cross_section_per_fOhm_m2": 0.853, "the_bulk's_per_fOhm_m2": 0.62, "over_the_bulk's": 1.38, "quanta_with_the_chemical_potential_shifted_by_eV": {"-0.2": 7.64, "-0.1": 8.46, "+0.1": 8.88, "+0.2": 9.34}, "percent_in_the_up_spin": 64, "conductivity_over_the_bulk's_if_all_states_had_one_lifetime": 1.12}, "[0001]": {"in_quanta_of_2e2_over_h_per_nm_of_width": 6.11, "per_area_of_the_cross_section_per_fOhm_m2": 0.614, "the_bulk's_per_fOhm_m2": 0.69, "over_the_bulk's": 0.89, "quanta_with_the_chemical_potential_shifted_by_eV": {"-0.2": 3.98, "-0.1": 5.17, "+0.1": 7.5, "+0.2": 8.38}, "percent_in_the_up_spin": 69, "conductivity_over_the_bulk's_if_all_states_had_one_lifetime": 0.565}}, "density_of_states_at_the_chemical_potential_per_eV_and_atom_of_the_conductor": 1.54, "the_bulk's_density_of_states": 0.956, "work_function_eV": 3.7, "excess_energy_eV_per_atom": 0.54, "excess_energy_per_nominal_surface_J_m2": 1.86, "moments_in_the_atoms'_spheres_muB": {"least": 0.0, "most": 0.37, "sum": 1.02}}}, "agreement_on_the_conductance_per_area": {"[1-210]": {"range_across_methods_as_percent_of_their_mean": 65, "it_is": "above the bulk's in some methods, and below it in others"}, "[0001]": {"range_across_methods_as_percent_of_their_mean": 43, "it_is": "within 3% of the bulk's in at least one method"}}, "inside_the_film": {"about": "In r²SCAN. The shares of the conductance along [1-210] weigh each state by its projections on the atoms' spheres, which favour d orbitals.", "layers": 6, "spacings_of_the_top_layers_in_the_bulk_and_here_A": [[0.847, 0.835], [1.695, 1.606], [0.847, 0.873]], "percent_of_the_conductance_by_layer_from_the_top": [["Ti", 22.2], ["Ti", 16.1], ["Ti", 11.6], ["Ti", 11.6], ["Ti", 16.1], ["Ti", 22.2]]}, "structure_in_r²SCAN": {"repeat_A": [[2.9357, 0.0, 0.0], [0.0, 4.6383, 0.0]], "currents'_directions": {"[1-210]": [1.0, 0.0, 0.0], "[0001]": [0.0, 1.0, 0.0]}, "atoms_A": [["Ti", 1.468, 5.798, 7.573], ["Ti", 0.0, 3.479, 8.408], ["Ti", 0.0, 5.798, 10.014], ["Ti", 1.468, 3.479, 10.886], ["Ti", 1.468, 5.798, 12.492], ["Ti", 0.0, 3.479, 13.327]], "their_moments_muB": [1.19, -0.06, -0.02, -0.02, -0.06, 1.19]}, "notes_on_the_results": {"doubts": ["A start with moments didn't settle or gave no result, so a lower magnetic state may be missed.", "The density hadn't fully settled in the relaxation's last step, so the structure and the moments that are listed with it are less sure.", "It has moments in r²SCAN, unlike the bulk in these runs. r²SCAN tends to overestimate a metal's moments, so they may be too large or spurious.", "The methods differ by over half on the largest moment, which is part of their spread."]}, "run_times": ["r²SCAN relaxation of a bulk crystal, in VASP, 2 runs (2 atoms): 20 to 37 s each on 16 vCPUs (Intel Xeon).", "r²SCAN bands of a bulk crystal, in VASP (2 atoms): 178 s on 16 vCPUs (AMD EPYC).", "PBEsol relaxation of a bulk crystal, in VASP, 2 runs (2 atoms): 11 to 24 s each on 16 vCPUs (AMD EPYC, Intel Xeon).", "PBEsol bands of a bulk crystal, in VASP (2 atoms): 70 s on 16 vCPUs (AMD EPYC).", "RPBE relaxation of a bulk crystal, in VASP, 2 runs (2 atoms): 8 to 22 s each on 16 vCPUs (AMD EPYC, Intel Xeon).", "RPBE bands of a bulk crystal, in VASP (2 atoms): 111 s on 16 vCPUs (Intel Xeon).", "PBEsol relaxation of a film, in VASP, 2 runs (6 atoms): 155 to 183 s each on 16 vCPUs (AMD EPYC).", "r²SCAN relaxation of a film, in VASP, 2 runs (6 atoms): 428 to 1,069 s each on 16 vCPUs (Intel Xeon).", "r²SCAN single point of a film, in VASP, 4 runs (6 atoms): 276 to 5,263 s each on 16 vCPUs (AMD EPYC, Intel Xeon).", "r²SCAN bands of a film, in VASP (6 atoms): 8,840 s on 16 vCPUs (Intel Xeon).", "r²SCAN single point of a bulk crystal, in VASP (2 atoms): 107 s on 16 vCPUs (Intel Xeon).", "PBEsol bands of a film, in VASP (6 atoms): 3,988 s on 16 vCPUs (Intel Xeon).", "PBEsol single point of a film, in VASP (6 atoms): 424 s on 16 vCPUs (AMD EPYC).", "PBEsol single point of a bulk crystal, in VASP (2 atoms): 82 s on 16 vCPUs (AMD EPYC).", "RPBE bands of a film, in VASP (6 atoms): 3,965 s on 16 vCPUs (AMD EPYC).", "RPBE single point of a film, in VASP (6 atoms): 273 s on 16 vCPUs (Intel Xeon).", "RPBE single point of a bulk crystal, in VASP (2 atoms): 50 s on 16 vCPUs (AMD EPYC)."]}